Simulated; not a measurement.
{"formula": "NaBiSiS4", "space_group": "P2_1/c", "property": "relaxed structure and formation energy", "method": {"name": "r²SCAN", "program": "dft", "known_error": "On compounds other than oxides and halides in our tests, it missed measured formation enthalpies by 0.06 eV per atom and volumes by 1.6% on average. Its competing phases and elements may have used any of our builds. Put on one zero, their energies agreed within 0.13 meV per atom in nine of ten, but about one magnetic run in fifty ended in another state."}, "notes": ["A learned potential took the relaxation's first steps, and DFT finished it. No distortion of lower symmetry was looked for, except any that an order of spins or orbitals brings, so the crystal may be unstable against one.", "The values with spin–orbit coupling rest on a further run, with no atom moved. All the others leave it out. In our tests on four compounds of Pb, formation energies lay 0.12 eV per atom below measured enthalpies on average without the coupling, and 0.03 below with it.", "The hull is built from a list of measured and predicted phases of these elements, in the same method. Most of those were relaxed by a learned potential and then loosely by DFT, which in a few left the potential's cell as it was.", "Without spin–orbit coupling, which lowers free atoms of Tl, Pb, Bi and Po, the cohesive energy is too high.", "A label such as S1 counts that element's sites, in the structure's order.", "Our list of phases has no other structure of this formula, so none was compared.", "Without spin–orbit coupling, the gap in r²SCAN of a compound of Pb, Bi or Po can be far wider than the real one, as it is in PbTe and Bi₂Te₃.", "With spin–orbit coupling a gap in r²SCAN is usually too narrow, so it needn't be nearer the real one than the gap without."], "values": {"formation_energy_eV_per_atom": -0.836, "energy_above_hull_meV_per_atom": 1, "cohesive_energy_eV_per_atom": 3.67, "band_gap_eV": 2.4, "gap_is_direct": false, "least_direct_gap_eV": 2.48, "density_g_per_cm3": 3.78, "volume_Å3_per_atom": 24.38, "magnetic_order": "none", "formation_energy_with_spin_orbit_eV_per_atom": -0.788, "band_gap_with_spin_orbit_eV": 1.89, "least_direct_gap_with_spin_orbit_eV": 1.99, "dimensions_of_bonding": 3, "is_polar": false, "nearest_neighbours_Å": {"Si–S": 2.1, "Bi–S": 2.71, "Na–S": 2.95}, "neighbours": {"Na": "7 S at 2.95 to 3.29 Å [1 more S at 3.90 Å]", "Bi": "7 S at 2.71 to 3.42 Å [1 more S at 4.05 Å]", "Si": "4 S at 2.10 to 2.16 Å [SiS₄ tetrahedron, angles 105 to 117°]", "S1": "1 Si at 2.11 Å, 1 Bi at 2.74 Å and 2 Na at 2.95 and 3.29 Å", "S2": "1 Si at 2.16 Å, 2 Bi at 2.71 and 2.98 Å and 1 Na at 3.28 Å", "S3 and S4": "1 Si at 2.10 to 2.13 Å, 2 Bi (1 at 2.71 to 2.87 and 1 at 3.33 to 3.42 Å) and 2 Na at 2.98 to 3.14 Å"}, "shortest_distances_of_other_pairs_Å": {"Bi–Si": 3.48, "Na–Si": 3.57, "Na–Bi": 4.0}, "lowest_mixture_of_other_formulas": [{"formula": "Na2Si2S5", "space_group": "Cmcm", "share_of_atoms": 0.643, "formation_energy_eV_per_atom": -1.066, "structure_is_from": "the Materials Project"}, {"formula": "Bi2S3", "space_group": "Pnma", "share_of_atoms": 0.357, "formation_energy_eV_per_atom": -0.427, "structure_is_from": "the Materials Project"}], "energy_above_that_mixture_meV_per_atom": 1}, "structure": {"cell": {"a": 6.524, "b": 6.78, "c": 16.038, "beta": 105.77}, "sites": [["Na", "4e", 0.2477, 0.2626, 0.4701], ["Bi", "4e", 0.2623, 0.1671, 0.2191], ["Si", "4e", 0.2826, 0.7458, 0.8526], ["S", "4e", 0.0666, 0.7857, 0.9282], ["S", "4e", 0.1075, 0.7041, 0.7184], ["S", "4e", 0.4823, -0.0008, 0.8693], ["S", "4e", 0.5108, 0.0031, 0.618]], "relaxed_in": "r²SCAN", "before_relaxation": {"source": "a guess, made by putting other elements into another crystal's structure, and relaxing or resizing it with learned potentials", "space_group": "P2_1/c", "cell": {"a": 6.49, "b": 6.726, "c": 15.901, "beta": 106.19}, "sites": [["Na", "4e", 0.2303, 0.2173, 0.4628], ["Bi", "4e", 0.2659, 0.1957, 0.2172], ["Si", "4e", 0.2816, 0.7421, 0.8502], ["S", "4e", 0.0671, 0.7455, 0.9291], ["S", "4e", 0.0964, 0.6933, 0.7162], ["S", "4e", 0.4709, 0.0038, 0.8676], ["S", "4e", 0.4907, 0.0094, 0.622]]}}, "notes_on_the_results": {"notes": ["Through its 7 S, Na shares faces with 2 Bi, edges with 3 Na, 1 Bi and 2 Si, and corners with 4 Bi and 3 Si. Through its 7 S, Bi shares faces with 2 Na, edges with 1 Na, 2 Bi and 3 Si, and corners with 4 Na, 2 Bi and 1 Si. Through its 4 S, Si shares edges with 2 Na and 3 Bi, and corners with 3 Na and 1 Bi.", "The formation energy is relative to bcc Na, rhombohedral Bi, diamond Si and orthorhombic S₈.", "No moments survive from a start with parallel spins.", "The band gap is indirect, from a point near k = (0.24, 0.18, −0.22) to the zone-boundary point k = (0.5, 0, 0). The least direct gap lies at a point near k = (0.46, 0, −0.81). Here k is in the reciprocal axes of the conventional cell."]}, "run_times": {"relaxation_and_ground_state": ["The learned potential PET-MAD, first guess at the structure, which DFT may not use (28 atoms): 10 s on 4 vCPUs (AMD EPYC).", "r²SCAN single point, 2 runs (28 atoms): 13 s (60 k-points) and 20 s (18 k-points, spin-polarised) on 16 vCPUs (Intel Xeon).", "r²SCAN single point (28 atoms, 12 k-points): 19 s on 4 vCPUs (Intel Xeon).", "r²SCAN relaxation (28 atoms, 18 k-points, 15 steps): 43 s on 16 vCPUs (Intel Xeon).", "r²SCAN single point with band energies, 3 runs (28 atoms, 18 k-points): from 13 s (bands at 37 k-points) to 37 s (bands at 43 k-points) on 16 vCPUs, summing to 73 s.", "r²SCAN+SOC single point with band energies, 2 runs (28 atoms, 12 k-points): 38 s (bands at 16 k-points) and 41 s (with a search for the band edges over many further k-points) on 16 vCPUs (Intel Xeon).", "Together these used 63 vCPU-minutes."]}}